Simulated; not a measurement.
{"formula": "SrGa2SiO6", "space_group": "C2/c", "property": "infrared spectrum", "method": {"name": "r²SCAN, from the harmonic vibrations at Γ and the Born charges", "program": "dft", "known_error": "In our tests of r²SCAN on 200 measured infrared and Raman lines of 41 crystals, half of the frequencies were within 1.6% and nine in ten within 7%, soft ones worst, but no intensity was compared with a measurement."}, "notes": ["By symmetry, the optical modes are 14Ag + 16Bg, seen in Raman spectra alone; and 13Au + 14Bu, seen in infrared spectra alone.", "Only a few kinds of bond are examined in naming a mode's motion, so it may also stretch others.", "The lines are at their harmonic, transverse frequencies, and a negative one is imaginary. Stability away from Γ wasn't calculated. Intensities are areas, averaged over directions and for a mole of the formula as it's written. A relative one has the largest as 100, and is null where symmetry forbids the line. Brackets give the direction of the field that is absorbed. Only the main shares of the kinetic energy are given.", "The remaining notes are on the crystal's structure and ground state.", "The gap in r²SCAN is typically 20 to 30% too narrow, by our tests."], "caution": "Some of these results are doubtful; see the notes after them.", "values": {"infrared_active_lines": 27, "strongest_line_cm-1": null, "as_calculated_for_the_unstable_structure": {"strongest_line_cm-1": 953, "its_intensity_km_per_mol": 1057, "total_intensity_km_per_mol": 6171, "highest_polar_longitudinal_frequency_cm-1": 1106, "lines": [{"frequency_cm-1": -36, "symmetry": "Bg", "relative_intensity": null, "raman_active": true, "kinetic_energy": "Sr 55%, O 35%"}, {"frequency_cm-1": 76, "symmetry": "Bu (⊥ b)", "relative_intensity": 9, "raman_active": false, "kinetic_energy": "Sr 70%, O 17%"}, {"frequency_cm-1": 84, "symmetry": "Bg", "relative_intensity": null, "raman_active": true, "kinetic_energy": "O 50%, Ga 44%"}, {"frequency_cm-1": 85, "symmetry": "Ag", "relative_intensity": null, "raman_active": true, "kinetic_energy": "Ga 47%, Sr 25%, O 24%"}, {"frequency_cm-1": 100, "symmetry": "Ag", "relative_intensity": null, "raman_active": true, "kinetic_energy": "Sr 58%, Ga 26%"}, {"frequency_cm-1": 106, "symmetry": "Bu (⊥ b)", "relative_intensity": 0, "raman_active": false, "kinetic_energy": "O 77%, Ga 16%"}, {"frequency_cm-1": 125, "symmetry": "Bg", "relative_intensity": null, "raman_active": true, "kinetic_energy": "Sr 60%, O 22%"}, {"frequency_cm-1": 125, "symmetry": "Au (∥ b)", "relative_intensity": 6, "raman_active": false, "kinetic_energy": "Sr 70%, Ga 19%"}, {"frequency_cm-1": 138, "symmetry": "Bg", "relative_intensity": null, "raman_active": true, "kinetic_energy": "O 55%, Sr 20%, Ga 16%"}, {"frequency_cm-1": 148, "symmetry": "Ag", "relative_intensity": null, "raman_active": true, "kinetic_energy": "Ga 57%, O 26%"}, {"frequency_cm-1": 152, "symmetry": "Bu (⊥ b)", "relative_intensity": 1, "raman_active": false, "kinetic_energy": "O 38%, Ga 30%, Sr 30%"}, {"frequency_cm-1": 170, "symmetry": "Bg", "relative_intensity": null, "raman_active": true, "kinetic_energy": "O 53%, Sr 21%, Ga 21%"}, {"frequency_cm-1": 182, "symmetry": "Ag", "relative_intensity": null, "raman_active": true, "kinetic_energy": "Ga 58%, O 38%"}, {"frequency_cm-1": 192, "symmetry": "Au (∥ b)", "relative_intensity": 4, "raman_active": false, "kinetic_energy": "Ga 48%, O 47%"}, {"frequency_cm-1": 214, "symmetry": "Au (∥ b)", "relative_intensity": 0, "raman_active": false, "kinetic_energy": "O 97%"}, {"frequency_cm-1": 216, "symmetry": "Bg", "relative_intensity": null, "raman_active": true, "kinetic_energy": "O 45%, Ga 44%"}, {"frequency_cm-1": 218, "symmetry": "Bu (⊥ b)", "relative_intensity": 11, "raman_active": false, "kinetic_energy": "O 48%, Ga 42%"}, {"frequency_cm-1": 226, "symmetry": "Bu (⊥ b)", "relative_intensity": 4, "raman_active": false, "kinetic_energy": "Ga 48%, O 45%"}, {"frequency_cm-1": 240, "symmetry": "Au (∥ b)", "relative_intensity": 7, "raman_active": false, "kinetic_energy": "Ga 50%, O 44%"}, {"frequency_cm-1": 249, "symmetry": "Bg", "relative_intensity": null, "raman_active": true, "kinetic_energy": "Ga 73%, O 23%"}, {"frequency_cm-1": 251, "symmetry": "Ag", "relative_intensity": null, "raman_active": true, "kinetic_energy": "O 56%, Ga 42%"}, {"frequency_cm-1": 255, "symmetry": "Bu (⊥ b)", "relative_intensity": 16, "raman_active": false, "kinetic_energy": "O 81%"}, {"frequency_cm-1": 259, "symmetry": "Au (∥ b)", "relative_intensity": 8, "raman_active": false, "kinetic_energy": "O 55%, Ga 44%"}, {"frequency_cm-1": 273, "symmetry": "Ag", "relative_intensity": null, "raman_active": true, "kinetic_energy": "O 86%"}, {"frequency_cm-1": 297, "symmetry": "Bu (⊥ b)", "relative_intensity": 30, "raman_active": false, "kinetic_energy": "O 55%, Sr 28%"}, {"frequency_cm-1": 299, "symmetry": "Bg", "relative_intensity": null, "raman_active": true, "kinetic_energy": "O 66%, Sr 19%"}, {"frequency_cm-1": 306, "symmetry": "Ag", "relative_intensity": null, "raman_active": true, "kinetic_energy": "O 78%, Ga 22%"}, {"frequency_cm-1": 316, "symmetry": "Au (∥ b)", "relative_intensity": 14, "raman_active": false, "kinetic_energy": "O 59%, Ga 34%"}, {"frequency_cm-1": 325, "symmetry": "Bg", "relative_intensity": null, "raman_active": true, "kinetic_energy": "O 72%"}, {"frequency_cm-1": 389, "symmetry": "Bu (⊥ b)", "relative_intensity": 40, "raman_active": false, "kinetic_energy": "O 88%"}, {"frequency_cm-1": 394, "symmetry": "Ag", "relative_intensity": null, "raman_active": true, "kinetic_energy": "O 79%"}, {"frequency_cm-1": 415, "symmetry": "Ag", "relative_intensity": null, "raman_active": true, "kinetic_energy": "O 94%", "motion": "bends SiO₄ groups"}, {"frequency_cm-1": 418, "symmetry": "Au (∥ b)", "relative_intensity": 11, "raman_active": false, "kinetic_energy": "O 85%"}, {"frequency_cm-1": 437, "symmetry": "Bu (⊥ b)", "relative_intensity": 30, "raman_active": false, "kinetic_energy": "O 88%"}, {"frequency_cm-1": 446, "symmetry": "Au (∥ b)", "relative_intensity": 0, "raman_active": false, "kinetic_energy": "O 82%", "motion": "bends SiO₄ groups"}, {"frequency_cm-1": 459, "symmetry": "Bg", "relative_intensity": null, "raman_active": true, "kinetic_energy": "O 69%, Si 22%", "motion": "stretches Ga–O"}, {"frequency_cm-1": 459, "symmetry": "Ag", "relative_intensity": null, "raman_active": true, "kinetic_energy": "O 85%", "motion": "bends SiO₄ groups"}, {"frequency_cm-1": 472, "symmetry": "Bg", "relative_intensity": null, "raman_active": true, "kinetic_energy": "O 61%, Ga 33%"}, {"frequency_cm-1": 493, "symmetry": "Bu (⊥ b)", "relative_intensity": 4, "raman_active": false, "kinetic_energy": "Si 45%, O 36%, Ga 19%"}, {"frequency_cm-1": 494, "symmetry": "Au (∥ b)", "relative_intensity": 13, "raman_active": false, "kinetic_energy": "O 75%, Ga 25%"}, {"frequency_cm-1": 507, "symmetry": "Bg", "relative_intensity": null, "raman_active": true, "kinetic_energy": "O 65%, Si 22%", "motion": "bends SiO₄ groups"}, {"frequency_cm-1": 532, "symmetry": "Au (∥ b)", "relative_intensity": 2, "raman_active": false, "kinetic_energy": "O 59%, Si 35%", "motion": "bends SiO₄ groups"}, {"frequency_cm-1": 592, "symmetry": "Ag", "relative_intensity": null, "raman_active": true, "kinetic_energy": "O 67%, Si 22%", "motion": "bends SiO₄ groups"}, {"frequency_cm-1": 614, "symmetry": "Bu (⊥ b)", "relative_intensity": 29, "raman_active": false, "kinetic_energy": "O 52%, Si 43%", "motion": "bends SiO₄ groups"}, {"frequency_cm-1": 644, "symmetry": "Bg", "relative_intensity": null, "raman_active": true, "kinetic_energy": "O 58%, Si 32%", "motion": "bends SiO₄ groups"}, {"frequency_cm-1": 702, "symmetry": "Au (∥ b)", "relative_intensity": 42, "raman_active": false, "kinetic_energy": "O 93%", "motion": "stretches Ga–O"}, {"frequency_cm-1": 706, "symmetry": "Bg", "relative_intensity": null, "raman_active": true, "kinetic_energy": "O 94%", "motion": "stretches Ga–O"}, {"frequency_cm-1": 717, "symmetry": "Ag", "relative_intensity": null, "raman_active": true, "kinetic_energy": "O 87%", "motion": "stretches Ga–O"}, {"frequency_cm-1": 717, "symmetry": "Bu (⊥ b)", "relative_intensity": 67, "raman_active": false, "kinetic_energy": "O 87%", "motion": "stretches Ga–O"}, {"frequency_cm-1": 926, "symmetry": "Ag", "relative_intensity": null, "raman_active": true, "kinetic_energy": "O 78%, Si 22%", "motion": "stretches Si–O"}, {"frequency_cm-1": 945, "symmetry": "Au (∥ b)", "relative_intensity": 12, "raman_active": false, "kinetic_energy": "O 87%", "motion": "stretches Si–O"}, {"frequency_cm-1": 951, "symmetry": "Bg", "relative_intensity": null, "raman_active": true, "kinetic_energy": "O 64%, Si 36%", "motion": "stretches Si–O antisymmetrically"}, {"frequency_cm-1": 953, "symmetry": "Bu (⊥ b)", "relative_intensity": 100, "raman_active": false, "kinetic_energy": "O 64%, Si 36%", "motion": "stretches Si–O antisymmetrically"}, {"frequency_cm-1": 1001, "symmetry": "Ag", "relative_intensity": null, "raman_active": true, "kinetic_energy": "O 87%", "motion": "stretches Si–O"}, {"frequency_cm-1": 1009, "symmetry": "Au (∥ b)", "relative_intensity": 55, "raman_active": false, "kinetic_energy": "O 82%, Si 17%", "motion": "stretches Si–O"}, {"frequency_cm-1": 1047, "symmetry": "Bg", "relative_intensity": null, "raman_active": true, "kinetic_energy": "O 68%, Si 32%", "motion": "stretches Si–O antisymmetrically"}, {"frequency_cm-1": 1054, "symmetry": "Bu (⊥ b)", "relative_intensity": 66, "raman_active": false, "kinetic_energy": "O 69%, Si 31%", "motion": "stretches Si–O antisymmetrically"}]}}, "structure": {"cell": {"a": 10.844, "b": 9.171, "c": 6.293, "beta": 119.79}, "sites": [["Sr", "4e", 0, 0.1854, 0.25], ["Ga", "8f", 0.2015, 0.4411, 0.1553], ["Si", "4e", 0, 0.8126, 0.25], ["O", "8f", 0.0969, 0.2784, 0.9961], ["O", "8f", 0.1022, 0.0854, 0.691], ["O", "8f", 0.1717, 0.4245, 0.4202]], "relaxed_in": "r²SCAN", "starting_structure": "a calculated one from the Alexandria database"}, "ground_state": {"method": "r²SCAN", "program": "dft", "energy_above_hull_meV_per_atom": 60, "magnetic_order": "none"}, "notes_on_the_results": {"notes": ["No line or strength counts as a value, since the structure is unstable.", "The Born charges, as means over directions and each element's atoms, are 2.46 for Sr, 2.79 for Ga, 3.18 for Si and −1.87 for O. A line's dipole needn't follow from the mean Born charges, since their principal values run from −2.89 to −1.16 for O.", "An imaginary frequency means that in r²SCAN the crystal would distort along that vibration. Moving the atoms along the vibration at 36i cm⁻¹ would lower the space group to P-1."]}, "run_times": {"this_property": ["r²SCAN DFPT Γ-point phonons, permittivity and Born charges with their ground state (20 atoms, 36 k-points, further k-points of its own for the field's response): 44 s on 16 vCPUs (Intel Xeon)."]}}